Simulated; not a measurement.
{"material": "amorphous Hf₉₁Sc₉ oxynitride with 7% N", "family": "amorphous high-κ oxides", "design": {"base": "Hf", "second": "Sc", "second_percent": 9, "third": null, "third_percent": 0, "fourth": null, "fourth_percent": 0, "nitrogen": 7}, "nominal_atomic_percent": {"Hf": 31.5, "N": 4.58, "O": 60.81, "Sc": 3.12}, "method": "The learned potential PET-MAD-S 1.6 cooled 6 melts of about 101 atoms (starting temperature 4000 to 4500 K) at 88 to 290 K/ps, with its pressure corrected to DFT's, to 45% of their starting temperature, and then to 300 K in a few ps. r²SCAN+rVV10 then relaxed each glass's atoms and volume at 0 K. Springs kept the hot anions from pairing. So fast a quench leaves more disorder than a real glass has, and the composition may really crystallise or unmix. VASP then calculated the cells in r²SCAN+rVV10 at one k-point, without spin. A cell counts as relaxed if no force is over 0.15 eV/Å. A learned potential proposes how the ions follow a strain or a field, and directions in which it slides are pinned. That can leave one cell's modulus a fifth too high. The moduli are Voigt's averages, an upper bound. Neighbours are counted within 1.32 times the cation's usual distance to its three nearest anions, and their means are over the cations. The mean bond length averages each kind of bond's median. The formation energy is from the elements' crystals and molecules, whose runs had their own cutoff and k-meshes, with no correction. The electrons' responses are plain r²SCAN's. The spectrum is of independent electrons on a finer mesh, with the empty bands raised by HSE06's shift. Tauc's line is fitted where α is 30,000 to 200,000 per cm, and no gap is given where it ends well below the cells' lowest transitions. The index is at 633 nm, from ε∞ in a finite field, with that spectrum's dispersion.", "check_against_measurements": {"summary": "Against measurements on dense films and bulk glasses of oxides and oxynitrides, this method's mean error, and its root-mean-square error in a change, were: density 1% low and 5% (45 cases); Young's modulus 18% low and 21% (29 cases); index 1% high and 3% (34 cases); dielectric constant κ 3% low and 37% (76 cases); Tauc gap 13% low and 23% (31 cases, and 1 with no value). Over amorphous materials of all sorts, they were 1% high and 2% for 50 bond lengths, and 1% high and 13% for 53 coordination numbers. No formation energy or thermal conductivity was compared.", "properties": {"density": {"bar": "met", "least_change_taken_as_resolved": "12%"}, "Young's modulus": {"bar": "missed, with an error in a change of 21% (23% among films), against a bar of 11% and 64% for predicting no change", "least_change_taken_as_resolved": "26%"}, "refractive index": {"bar": "missed, with an error in a change of 4.1% among films, against a bar of 3.5% and 19% for predicting no change", "least_change_taken_as_resolved": "7%"}, "dielectric constant κ": {"bar": "missed, with an error in a change of 37% (45% among films), against a bar of 15% and 90% for predicting no change", "least_change_taken_as_resolved": "57%"}, "Tauc gap": {"bar": "missed, with an error in a change of 23%, against a bar of 9% and 39% for predicting no change", "least_change_taken_as_resolved": "26%"}, "mean bond length": {"bar": "missed, with an error in a change of 2.7% among films, against a bar of 2% and 22% for predicting no change", "least_change_taken_as_resolved": "4%"}, "mean coordination number": {"bar": "missed, with an error in a change of 13% (15% among films), against a bar of 10% and 69% for predicting no change", "least_change_taken_as_resolved": "17%"}}}, "density_g_per_cm3": {"mean": 9.173, "standard_error": 0.041, "cells": 6}, "youngs_modulus_gpa": {"mean": 155.17, "standard_error": 4.232, "cells": 6}, "refractive_index": {"mean": 2.151, "standard_error": 0.005, "cells": 4}, "static_dielectric_constant": {"mean": 19.468, "standard_error": 0.355, "cells": 4}, "tauc_gap_ev": {"mean": 4.568, "standard_error": 0.128, "cells": 4}, "mean_coordination": {"mean": 6.33, "standard_error": 0.034, "cells": 6}, "mean_bond_length_angstrom": {"mean": 2.112, "standard_error": 0.002, "cells": 6}, "formation_energy_ev_per_atom": {"mean": -3.574, "standard_error": 0.01, "cells": 6}, "reuss_lower_bound_on_youngs_modulus_gpa": 138.587, "neighbours": {"Hf": {"N": {"number": 0.539, "median_distance_angstrom": 2.129}, "O": {"number": 5.827, "median_distance_angstrom": 2.109}}, "N": {"Hf": {"number": 3.679, "median_distance_angstrom": 2.129}, "Sc": {"number": 0.179, "median_distance_angstrom": 2.216}}, "O": {"Hf": {"number": 3.033, "median_distance_angstrom": 2.109}, "Sc": {"number": 0.278, "median_distance_angstrom": 2.12}}, "Sc": {"N": {"number": 0.278, "median_distance_angstrom": 2.216}, "O": {"number": 5.667, "median_distance_angstrom": 2.12}}}, "spectrum": {"note": "Near and below the gap it includes the defect states that so fast a quench leaves.", "photon_energy_ev": [3.6, 4.1, 4.6, 5.1, 5.6, 6.1, 6.6, 7.1, 7.6], "epsilon_2": [0.0, 0.002, 0.035, 0.33, 0.961, 1.916, 3.103, 4.297, 5.134]}, "notes_on_the_results": {"remarks": ["2 of the 6 melts showed Bragg peaks at first, and ended amorphous only when cooled again, faster.", "HSE06's highest filled and lowest empty levels at Γ, which may be a defect's, lie 4.70, 4.64, 4.42, 4.01 eV apart in the cells. It puts the six levels on each side of the gap 0.99 eV further apart, on average, than r²SCAN does.", "Tauc's line is fitted to the cells' mean r²SCAN spectrum of independent electrons, raised by that much, where α is 30,000 to 200,000 cm⁻¹. α first reaches 10,000 cm⁻¹ at 4.85 eV and 100,000 cm⁻¹ at 5.60 eV.", "The cells' own indices are 2.142, 2.159, 2.142, 2.159, and those cells' mean density is 9.133 g/cm³."]}, "run_times": ["melt and quench on the learned potential PET-MAD-S 1.6 (with VASP's single points, to correct its pressure), 6 runs (99 to 101 atoms): 5,706 to 10,586 s each on 4 vCPUs (AMD EPYC).", "r²SCAN+rVV10 relaxation in VASP, 6 runs (99 to 101 atoms): 314 to 1,493 s each on 16 vCPUs (AMD EPYC, Intel Xeon).", "r²SCAN response to a field in VASP, 4 runs (101 atoms): 1,482 to 2,258 s each on 16 vCPUs (AMD EPYC).", "r²SCAN+rVV10 force constants in VASP, 4 runs (101 atoms): 708 to 1,389 s each on 16 vCPUs (AMD EPYC, Intel Xeon).", "r²SCAN+rVV10 elastic constants in VASP, 6 runs (99 to 101 atoms): 970 to 2,225 s each on 16 vCPUs (AMD EPYC, Intel Xeon).", "HSE06 levels in VASP, 4 runs (101 atoms): 230 to 355 s each on 16 vCPUs (AMD EPYC).", "r²SCAN optical spectrum in VASP, 4 runs (101 atoms): 518 to 1,467 s each on 16 vCPUs (AMD EPYC, Intel Xeon)."]}